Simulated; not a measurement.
{"formula": "RuRh5", "space_group": "P4/mmm", "property": "plasma frequency and Fermi velocity", "method": {"name": "r²SCAN", "program": "The DFT code and BoltzTraP2 26.3.1", "known_error": "In our tests on 28 metals, its plasma frequencies missed the measured ones by 13% in the median and were mostly too high, most of all in the magnets Fe and FeSn, at 1.7 and 2.6 times the measured."}, "notes": ["BoltzTraP2 interpolated the bands from 1467 irreducible k-points. The sums over the Fermi surface are at 300 K, without spin–orbit coupling. The plasma frequency is Drude's, unscreened. All electrons are taken to have one mean free path λ, which isn't calculated. Correlations that make electrons heavier are left out."], "structure": {"cell": {"a": 2.681, "c": 11.417}, "sites": [["Ru", "1a", 0, 0, 0], ["Rh", "1d", 0.5, 0.5, 0.5], ["Rh", "2g", 0, 0, 0.3344], ["Rh", "2h", 0.5, 0.5, 0.1636]], "relaxed_in": "r²SCAN", "starting_structure": "a calculated one from the Alexandria database"}, "values": {"plasma_frequency_eV": 8.18, "rms_fermi_velocity_1e5_m_per_s": 5.51, "resistivity_times_mean_free_path_1e-16_ohm_m2": 4.29, "lowest_plasma_frequency_eV": 6.91, "highest_plasma_frequency_eV": 8.75, "resistivity_times_mean_free_path_along_best_axis_1e-16_ohm_m2": 3.77, "resistivity_times_mean_free_path_along_worst_axis_1e-16_ohm_m2": 5.97}, "ground_state": {"method": "r²SCAN", "program": "dft", "energy_above_hull_meV_per_atom": 10, "magnetic_order": "none"}, "notes_on_the_results": {"notes": ["The plasma frequency is 8.75 eV in the ab plane and 6.91 along c, with a root mean square of 8.18. On their own k-mesh, these sums have 1.16 states per eV and atom at the Fermi level.", "The resistivity times λ is 3.77 × 10⁻¹⁶ Ω m² in the ab plane and 5.97 along c, with a harmonic mean of 4.29."]}, "run_times": {"this_property": ["r²SCAN single point with band energies, 5 runs (6 atoms, 576 k-points): from 22 s (bands at 225 k-points) to 41 s (bands at 320 k-points) on 4 vCPUs, summing to 2.5 min.", "r²SCAN single point with band energies, 3 runs (6 atoms, 576 k-points): from 8 s (bands at 588 k-points) to 9 s (bands at 734 k-points) on 16 vCPUs (AMD EPYC), summing to 25 s.", "BoltzTraP2, band interpolation and Boltzmann transport, 4 runs (6 atoms): from 12 s (14 bands, 98 irreducible k-points) to 26 s (16 bands, 1,467 irreducible k-points) on 4 vCPUs, summing to 72 s.", "Together these used 22 vCPU-minutes."]}}